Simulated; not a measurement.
{"formula": "Ta4FeRu3", "space_group": "I4/mmm", "property": "Bader charges", "method": {"name": "r²SCAN, with Bader's analysis of the density", "program": "our DFT code", "known_error": "In our tests on over 100 crystals, our DFT code's and VASP's mean charges of an element differed by 0.01 e in the median, and by about 0.3 e at most, in perchlorates, where our DFT code's match a calculation with all the electrons."}, "notes": ["Sites are numbered by element in the order of the structure's list, and are given only where an element's atoms differ by 0.05 e or more.", "A Bader charge is not an oxidation state: in a salt it's usually smaller, and in an alloy it also counts how the atoms share the space.", "Our own script averages the atoms' charges, and gives any maximum of the density on a bond between two like atoms of a non-metal or metalloid to those atoms.", "Electrons between the atoms, as in an electride, count as an atom's unless the density has a maximum there.", "The values leave out spin–orbit coupling.", "The remaining notes are on the crystal's structure and ground state.", "r²SCAN puts the magnetic metals Cr, Fe and Co too low in energy beside many of their compounds, so one that has been made can seem unstable, most of all where that element is among its competing phases.", "A non-collinear magnetic order, of which none was calculated, may be lower.", "r²SCAN can give a metal moments that are too large, or that the real one lacks, and can choose the wrong order."], "caution": "The crystal's structure or ground state is in some doubt; see the notes after the results.", "structure": {"cell": {"a": 4.421, "c": 12.651}, "sites": [["Ta", "8g", 0, 0.5, 0.1216], ["Fe", "2a", 0, 0, 0], ["Ru", "2b", 0, 0, 0.5], ["Ru", "4e", 0, 0, 0.2514]], "relaxed_in": "r²SCAN", "starting_structure": "a calculated one from the Alexandria database"}, "values": {"mean_charges_e": {"Ta": 1.09, "Fe": -0.45, "Ru": -1.31}, "charges_of_unlike_sites_e": {"Ru1": -1.46, "Ru2": -1.23}, "mean_basin_volumes_Å3": {"Ta": 13.9, "Fe": 13.2, "Ru": 18.3}}, "ground_state": {"method": "r²SCAN", "program": "our DFT code", "energy_above_hull_meV_per_atom": 44, "magnetic_order": "ferromagnetic", "kind_of_order_is_decided_in_this_method": false}, "notes_on_the_results": {"notes": ["The remaining notes are on the crystal's structure and ground state.", "The magnetic order is undecided, since the lowest states are too close to rank with confidence."]}, "run_times": {"this_property": ["Our DFT code, r²SCAN single point with Bader charges (8 atoms, 1,024 k-points, spin-polarised): 49 s on 16 vCPUs (AMD EPYC)."]}}